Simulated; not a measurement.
{"formula": "VO(HPO4)·2H2O", "space_group": "P2_1/c", "property": "band gap and magnetic moments under pressure", "method": {"name": "r²SCAN+U+rVV10 (U = 1 eV on V), from cells of slightly less and more volume with the shape and atoms relaxed, at 0 K", "program": "dft", "known_error": "In our tests of r²SCAN on nine mostly stiff crystals without moments, the gap's dE/d ln V was on average 1.0 eV from the measured one and its dE/dP 7 meV per GPa, though a soft crystal's error per GPa can be many times that, and those tests say nothing of a magnet's slopes."}, "notes": ["Its molecules, chains or layers are only weakly bound to one another, so the modulus, and any slope per GPa, is rough.", "The remaining notes are on the crystal's structure and ground state.", "r²SCAN+U+rVV10 can choose the wrong magnetic order, or give one to a crystal that really has none.", "A U can give moments to a compound with one d electron that really has none, as it does the metal SrVO₃, and VO₂, whose ions really pair."], "structure": {"cell": {"a": 7.401, "b": 7.201, "c": 9.448, "beta": 94.39}, "sites": [["V", "4e", 0.024, 0.1405, 0.2539], ["H", "4e", 0.1833, 0.0146, 0.0413], ["H", "4e", 0.337, 0.0232, 0.1685], ["H", "4e", 0.3596, 0.0182, 0.7463], ["H", "4e", 0.4807, 0.6697, 0.8882], ["H", "4e", 0.447, 0.1744, 0.8481], ["P", "4e", 0.2264, 0.6516, 0.988], ["O", "4e", 0.0636, 0.1407, 0.7879], ["O", "4e", 0.1217, 0.6785, 0.428], ["O", "4e", 0.1781, 0.475, 0.9067], ["O", "4e", 0.2049, 0.6338, 0.1471], ["O", "4e", 0.226, 0.0853, 0.1265], ["O", "4e", 0.4353, 0.6939, 0.983], ["O", "4e", 0.4703, 0.0902, 0.7712]], "relaxed_in": "r²SCAN+U+rVV10 (U = 1 eV on V)", "starting_structure": "a measured one from the Crystallography Open Database"}, "values": {"gap_slope_with_pressure_meV_per_GPa": -46.5, "gap_slope_with_log_volume_eV": 1.63, "least_direct_gap_slope_with_log_volume_eV": 1.63, "log_moment_slope_with_log_volume": 0.15, "hydrostatic_bulk_modulus_GPa": 35.0}, "ground_state": {"method": "r²SCAN+U+rVV10", "program": "dft", "energy_above_hull_meV_per_atom": 0, "band_gap_eV": 1.92, "magnetic_order": "antiferromagnetic"}, "notes_on_the_results": {"notes": ["With 2% less and more volume (steps of 0.02 in ln V), and the shape and atoms relaxed, in the same magnetic order, the pressure changes by +0.75 and −0.65 GPa, which is a bulk modulus of 35.0 GPa. Each 1% of volume changes a by 0.55%, b by 0.24% and c by 0.24%, and the angles too.", "The r²SCAN+U+rVV10 gap changes by −32 meV when squeezed and by +33 meV when stretched, so dE/d ln V is 1.63 eV and dE/dP is −46.5 meV per GPa.", "The gap stays direct, so the least direct gap has nearly the same slope.", "The integral of the spin density's size, which is 0.10 μB per atom, changes by −0.30% when squeezed and by +0.28% when stretched, so d ln m/d ln V is 0.15.", "The remaining notes are on the crystal's structure and ground state.", "Its volume ends 6% smaller than in the measured structure from which it began. The calculation leaves out thermal and zero-point expansion."]}, "run_times": {"this_property": ["r²SCAN+U+rVV10 relaxation in a fixed cell, 9 runs (56 atoms, 80 k-points, spin-polarised): from 1.8 min (2 steps) to 8.1 min (7 steps) on 16 vCPUs, summing to 34 min.", "r²SCAN+U+rVV10 single point with band energies, 3 runs (56 atoms, 80 k-points, spin-polarised): from 70 s (bands at 28 k-points) to 91 s (bands at 38 k-points) on 16 vCPUs, summing to 3.9 min.", "Together these used 10 vCPU-hours."]}}